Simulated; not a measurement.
{"formula": "Hf2AlN", "space_group": "P6_3/mmc", "property": "plasma frequency and Fermi velocity", "method": {"name": "r²SCAN", "program": "The DFT code and BoltzTraP2 26.3.1", "known_error": "In our tests on 28 metals, its plasma frequencies missed the measured ones by 13% in the median and were mostly too high, most of all in the magnets Fe and FeSn, at 1.7 and 2.6 times the measured."}, "notes": ["BoltzTraP2 interpolated the bands from 5880 irreducible k-points. The sums over the Fermi surface are at 300 K, without spin–orbit coupling. The plasma frequency is Drude's, unscreened. All electrons are taken to have one mean free path λ, which isn't calculated. Correlations that make electrons heavier are left out."], "values": {"plasma_frequency_eV": 4.37, "rms_fermi_velocity_1e5_m_per_s": 5.9, "resistivity_times_mean_free_path_1e-16_ohm_m2": 15.7, "lowest_plasma_frequency_eV": 3.63, "highest_plasma_frequency_eV": 4.69, "resistivity_times_mean_free_path_along_best_axis_1e-16_ohm_m2": 14.4, "resistivity_times_mean_free_path_along_worst_axis_1e-16_ohm_m2": 19.2}, "structure": {"cell": {"a": 3.184, "c": 14.238}, "sites": [["Hf", "4f", "1/3", "2/3", 0.5897], ["Al", "2c", "1/3", "2/3", 0.25], ["N", "2a", 0, 0, 0]], "relaxed_in": "r²SCAN", "starting_structure": "a calculated one from the Alexandria database"}, "ground_state": {"method": "r²SCAN", "program": "dft", "energy_above_hull_meV_per_atom": 34, "magnetic_order": "none"}, "notes_on_the_results": {"notes": ["The plasma frequency is 4.69 eV in the ab plane and 3.63 along c, with a root mean square of 4.37.", "The resistivity times λ is 14.4 × 10⁻¹⁶ Ω m² in the ab plane and 19.2 along c, with a harmonic mean of 15.7."]}, "run_times": {"this_property": ["r²SCAN single point with band energies, 2 runs (8 atoms, 432 k-points): 12 s (bands at 81 k-points) and 16 s (bands at 144 k-points) on 4 vCPUs (AMD EPYC).", "r²SCAN single point with band energies, 11 runs (8 atoms, 432 k-points): from 8 s (bands at 340 k-points) to 31 s (bands at 2,100 k-points) on 16 vCPUs (AMD EPYC), summing to 3.0 min.", "BoltzTraP2, band interpolation and Boltzmann transport, 5 runs (8 atoms): from 7 s (6 bands, 81 irreducible k-points) to 42 s (6 bands, 2,100 irreducible k-points) on 4 vCPUs (AMD EPYC), summing to 76 s.", "BoltzTraP2, band interpolation and Boltzmann transport (8 atoms, 6 bands, 5,880 irreducible k-points): 3.6 min on 32 vCPUs (AMD EPYC).", "Together these used 2.8 vCPU-hours."]}}